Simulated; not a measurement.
{"formula": "YbRu3B2", "space_group": "P6/mmm", "property": "surface energy and work function", "of": {"face": "(0 0 0 1)", "termination": "half a plane of YbB2, with 3 Ru at 1.49 Å beneath it as cut"}, "method": {"name": "r²SCAN on a slab", "program": "dft", "known_error": "In our r²SCAN tests on four faces of Fe and Ni, work functions were 0.25 to 1.0 eV too low, and Fe's mean surface energy matched measurement; other magnets' are untested."}, "notes": ["The slab was started in the crystal's magnetic order, and no other was tried at the face.", "Its f electrons can settle in other orbitals than the crystal's, which isn't checked directly. In our tests that moved a metal's surface energy by about 0.1 J/m², and made an oxide's far too high.", "The surface stress is rough: in our test on one face of a metal, it went from 0.8 to 1.9 N/m with the mesh and the thickness.", "The moments are sizes, for each element's outermost atoms, however deep those lie. Each is within a sphere whose radius is about 0.4 of its atom's shortest bond, so a change in that bond at the face changes the value by that alone.", "The cut leaves half of one plane on each side, and a face that ends in a whole plane can have very different values.", "The slab is bare and stoichiometric. A learned potential (PET-OMat) chose its cut and starting positions, from which r²SCAN relaxed it. A reconstruction may have been missed, and no other thickness was tried.", "The values leave out spin–orbit coupling.", "The remaining notes are on the crystal's structure and ground state.", "r²SCAN binds trivalent Yb too weakly, by about 0.6 eV for each Yb atom beyond its usual error, and divalent YbCl₂ by 0.4, in our tests against measurement. It also puts Yb's filled 4f levels too high, which narrows the gap of a compound of divalent Yb or closes it.", "r²SCAN can give a metal moments that are too large, or that the real one lacks, and can choose the wrong order."], "caution": "Some of these results are doubtful; see the notes after them.", "structure": {"cell": {"a": 5.487, "c": 2.98}, "sites": [["Yb", "1a", 0, 0, 0], ["Ru", "3g", 0.5, 0, 0.5], ["B", "2c", "1/3", "2/3", 0]], "relaxed_in": "r²SCAN", "starting_structure": "a measured one from the Crystallography Open Database", "slab": {"atoms": 48, "thickness_A": 11.9, "surface_cell": {"a": 5.49, "b": 9.5, "gamma": 90.0}}}, "values": {"surface_energy_J_per_m2": 2.68, "work_function_eV": 3.52, "tensile_surface_stress_averaged_over_directions_N_per_m": -0.6, "outer_atoms_move_out_from_slab_middle_A": {"Yb": 0.12, "B": -0.24}, "moment_within_spheres_of_topmost_atoms_μB": {"Yb": 0.24}, "their_moment_within_spheres_in_the_crystal_μB": {"Yb": 0.42}}, "ground_state": {"method": "r²SCAN", "program": "dft", "energy_above_hull_meV_per_atom": 0, "magnetic_order": "ferromagnetic", "kind_of_order_is_decided_in_this_method": false}, "notes_on_the_results": {"notes": ["Those differ slightly, which adds to the error of any difference between the runs, and can by itself fail a check.", "The cut breaks 23.0 Ru–B (2.17 Å), 23.0 Yb–Ru (3.12 Å), 11.5 Ru–Ru (2.98 Å), 11.5 Yb–B (3.17 Å) and 3.8 Yb–Yb (2.98 Å) bonds per nm², for the two new faces together.", "Another cut of this face gives 2.58 J/m², as the mean of its two sides.", "The remaining notes are on the crystal's structure and ground state.", "The magnetic order is undecided, since the lowest states are too close to rank with confidence.", "Spin–orbit coupling takes the ground state's density of states at the Fermi level from 0.98 to 1.40 per eV per atom. So large a change may come from a sharp peak, and is then unreliable."]}, "run_times": {"this_property": ["The learned potential PET-OMat, first guess at the structure, which DFT may not use (6 atoms): 12 s on 4 vCPUs (AMD EPYC).", "The learned potential PET-OMat, screening and relaxations of candidate slabs, 3 runs (at most 96 atoms): from 35 s (1 face) to 5.0 min (10 faces) on 16 vCPUs (AMD EPYC), summing to 6.8 min.", "r²SCAN relaxation in a fixed cell, 2 runs (spin-polarised, cell with vacuum): 62 s (18 atoms, 91 k-points, 5 steps) and 2.1 min (24 atoms, 52 k-points, 7 steps) on 16 vCPUs (AMD EPYC).", "r²SCAN single point, 3 runs (spin-polarised, cell with vacuum): from 84 s (18 atoms, 190 k-points) to 2.8 min (24 atoms, 114 k-points) on 16 vCPUs (AMD EPYC), summing to 5.8 min.", "r²SCAN single point, 3 runs (6 atoms, spin-polarised): from 2.1 min (2,200 k-points) to 13 min (2,660 k-points) on 4 vCPUs (AMD EPYC), summing to 24 min.", "r²SCAN single point, 2 runs (spin-polarised): 3.4 min (12 atoms, 1,320 k-points) and 11 min (24 atoms, 100 k-points, cell with vacuum) on 16 vCPUs (AMD EPYC).", "r²SCAN single point (48 atoms, 60 k-points, spin-polarised, cell with vacuum): 98 min on 32 vCPUs (Intel Xeon).", "r²SCAN relaxation in a fixed cell, with its SCF unconverged, 3 runs (spin-polarised, cell with vacuum): from 4.4 min (24 atoms, 49 k-points) to 31 min (48 atoms, 28 k-points) on 16 vCPUs (AMD EPYC), summing to 46 min.", "r²SCAN relaxation in a fixed cell, 2 runs (24 atoms, spin-polarised, cell with vacuum): 15 min (49 k-points, 4 steps) and 65 min (52 k-points, 5 steps) on 16 vCPUs (AMD EPYC).", "r²SCAN relaxation in a fixed cell (48 atoms, 28 k-points, spin-polarised, cell with vacuum, 7 steps): 3.1 h on 32 vCPUs (AMD EPYC).", "r²SCAN single point, with its SCF unconverged (48 atoms, 60 k-points, spin-polarised, cell with vacuum): 1.9 h on 16 vCPUs (AMD EPYC).", "Together these used 226 vCPU-hours.", "These runs were for 5 cuts of its faces together."]}}